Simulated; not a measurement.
{"formula": "C16H28Cl2N4PdS2", "space_group": "P-1", "property": "electric field gradients and quadrupole couplings", "method": {"name": "r²SCAN+rVV10", "program": "dft", "known_error": "In our tests on 74 crystals, 83 quadrupole couplings of various elements lay typically 10% from the measured ones, and within 25% four times in five, though small ones can be far off."}, "notes": ["The gradients are for atoms at rest. Vzz is the tensor's principal value of largest size. A coupling is the size of eQVzz/h, for the isotope's tabulated quadrupole moment Q (Stone, IAEA, INDC(NDS)-0833, 2021). A site's number counts its element's sites in the structure's order.", "Our tests had no ²H, and no ¹⁴N in a molecule. Where water or a CH₃, NH₃ or NH₄ group turns, a measured coupling is an average, and can be far smaller.", "The remaining notes are on the crystal's structure and ground state.", "In a crystal of molecules, the gap in r²SCAN+rVV10 was typically 35 to 45% narrower than by G₀W₀ in our tests."], "caution": "Some of these results are doubtful; see the notes after them.", "structure": {"cell": {"a": 7.792, "b": 7.681, "c": 9.7, "alpha": 95.68, "beta": 91.93, "gamma": 115.22}, "sites": [["N", "2i", 0.0893, 0.7857, 0.751], ["N", "2i", 0.2479, 0.7932, 0.9378], ["H", "2i", -0.0511, 0.0462, 0.394], ["H", "2i", 0.0973, 0.2998, 0.4269], ["H", "2i", 0.0383, 0.6782, 0.1505], ["H", "2i", 0.1418, 0.1547, 0.2903], ["H", "2i", 0.1743, 0.5422, 0.1405], ["H", "2i", 0.1953, 0.6279, 0.6094], ["H", "2i", 0.3389, 0.9789, 0.1218], ["H", "2i", 0.3373, 0.3555, 0.6537], ["H", "2i", 0.4008, 0.6368, 0.8542], ["H", "2i", 0.4261, 0.0865, 0.6786], ["H", "2i", 0.4569, 0.8271, 0.0882], ["H", "2i", 0.4749, 0.1569, 0.5121], ["H", "2i", 0.4315, 0.4963, 0.3937], ["H", "2i", 0.4652, 0.5598, 0.2231], ["Pd", "1a", 0, 0, 0], ["C", "2i", 0.0322, 0.1762, 0.3463], ["C", "2i", 0.1182, 0.8499, 0.8882], ["C", "2i", 0.1809, 0.6863, 0.1692], ["C", "2i", 0.2001, 0.6902, 0.7148], ["C", "2i", 0.2999, 0.6943, 0.8333], ["C", "2i", 0.3191, 0.8323, 0.0838], ["C", "2i", 0.4883, 0.3875, 0.6673], ["C", "2i", 0.5152, 0.2063, 0.6232], ["S", "2i", 0.2395, 0.7608, 0.3543], ["Cl", "2i", 0.2733, 0.2834, 0.9919]], "relaxed_in": "r²SCAN+rVV10", "starting_structure": "a measured one from the Crystallography Open Database"}, "values": {"sites": {"N1": {"Vzz_1e21_V_per_m2": -5.21, "asymmetry": 0.19, "isotope": "14N", "quadrupole_coupling_size_MHz": 2.58, "highest_NQR_line_MHz": 2.05}, "N2": {"Vzz_1e21_V_per_m2": -4.96, "asymmetry": 0.18, "isotope": "14N", "quadrupole_coupling_size_MHz": 2.45, "highest_NQR_line_MHz": 1.95}, "H1": {"Vzz_1e21_V_per_m2": 2.76, "asymmetry": 0.08, "isotope": "2H", "quadrupole_coupling_size_MHz": 0.19, "highest_NQR_line_MHz": 0.147}, "H2": {"Vzz_1e21_V_per_m2": 2.78, "asymmetry": 0.08, "isotope": "2H", "quadrupole_coupling_size_MHz": 0.192, "highest_NQR_line_MHz": 0.148}, "H3": {"Vzz_1e21_V_per_m2": 2.64, "asymmetry": 0.04, "isotope": "2H", "quadrupole_coupling_size_MHz": 0.183, "highest_NQR_line_MHz": 0.139}, "H4": {"Vzz_1e21_V_per_m2": 2.74, "asymmetry": 0.07, "isotope": "2H", "quadrupole_coupling_size_MHz": 0.189, "highest_NQR_line_MHz": 0.145}, "H5": {"Vzz_1e21_V_per_m2": 2.64, "asymmetry": 0.03, "isotope": "2H", "quadrupole_coupling_size_MHz": 0.183, "highest_NQR_line_MHz": 0.138}, "H6": {"Vzz_1e21_V_per_m2": 2.93, "asymmetry": 0.1, "isotope": "2H", "quadrupole_coupling_size_MHz": 0.203, "highest_NQR_line_MHz": 0.157}, "H7": {"Vzz_1e21_V_per_m2": 2.66, "asymmetry": 0.06, "isotope": "2H", "quadrupole_coupling_size_MHz": 0.183, "highest_NQR_line_MHz": 0.14}, "H8": {"Vzz_1e21_V_per_m2": 2.79, "asymmetry": 0.04, "isotope": "2H", "quadrupole_coupling_size_MHz": 0.193, "highest_NQR_line_MHz": 0.146}, "H9": {"Vzz_1e21_V_per_m2": 2.89, "asymmetry": 0.11, "isotope": "2H", "quadrupole_coupling_size_MHz": 0.2, "highest_NQR_line_MHz": 0.155}, "H10": {"Vzz_1e21_V_per_m2": 2.73, "asymmetry": 0.02, "isotope": "2H", "quadrupole_coupling_size_MHz": 0.189, "highest_NQR_line_MHz": 0.143}, "H11": {"Vzz_1e21_V_per_m2": 2.59, "asymmetry": 0.08, "isotope": "2H", "quadrupole_coupling_size_MHz": 0.179, "highest_NQR_line_MHz": 0.138}, "H12": {"Vzz_1e21_V_per_m2": 2.7, "asymmetry": 0.04, "isotope": "2H", "quadrupole_coupling_size_MHz": 0.186, "highest_NQR_line_MHz": 0.142}, "H13": {"Vzz_1e21_V_per_m2": 2.84, "asymmetry": 0.03, "isotope": "2H", "quadrupole_coupling_size_MHz": 0.196, "highest_NQR_line_MHz": 0.148}, "H14": {"Vzz_1e21_V_per_m2": 2.74, "asymmetry": 0.05, "isotope": "2H", "quadrupole_coupling_size_MHz": 0.189, "highest_NQR_line_MHz": 0.144}, "Pd": {"Vzz_1e21_V_per_m2": null}, "C1": {"Vzz_1e21_V_per_m2": 3.48, "asymmetry": 0.12}, "C2": {"Vzz_1e21_V_per_m2": -3.89, "asymmetry": 0.34}, "C3": {"Vzz_1e21_V_per_m2": 2.42, "asymmetry": 0.55}, "C4": {"Vzz_1e21_V_per_m2": -2.24, "asymmetry": 0.73}, "C5": {"Vzz_1e21_V_per_m2": -2.57, "asymmetry": 0.36}, "C6": {"Vzz_1e21_V_per_m2": 3.56, "asymmetry": 0.38}, "C7": {"Vzz_1e21_V_per_m2": 0.87, "asymmetry": 0.69}, "C8": {"Vzz_1e21_V_per_m2": 2.39, "asymmetry": 0.18}, "S": {"Vzz_1e21_V_per_m2": -25.6, "asymmetry": 0.64, "isotope": "33S", "quadrupole_coupling_size_MHz": 43.0, "highest_NQR_line_MHz": 22.9}, "Cl": {"Vzz_1e21_V_per_m2": 18.1, "asymmetry": 0.17, "Vzz_axis": "towards a neighbouring Pd", "isotope": "35Cl", "quadrupole_coupling_size_MHz": 35.7, "highest_NQR_line_MHz": 17.9}}}, "ground_state": {"method": "r²SCAN+rVV10", "program": "dft", "energy_above_hull_meV_per_atom": 186, "magnetic_order": "none"}, "notes_on_the_results": {"notes": ["In 10²¹ V/m², Vzz comes out as −13.5 (asymmetry 0.82) at Pd. That isn't given as a value, since it's what is left of large parts that cancel, on which our codes have disagreed.", "By Löwdin's projections, Cl's p orbital along the axis of Vzz holds 1.65 electrons, and the two across it 1.95 each on average. These counts move charge from anions to cations, so they compare only between sites with like neighbours, and to about 0.03 electron. In our tests such counts followed large changes of a gradient, but not always those of about 10%.", "Where the asymmetry is near 1, Vzz's sign and axis say little.", "The remaining notes are on the crystal's structure and ground state.", "Its volume ends 6% smaller than in the measured structure from which it began. The calculation leaves out thermal and zero-point expansion."]}, "run_times": {"this_property": ["r²SCAN+rVV10 single point with electric field gradients (53 atoms, 80 k-points): 17 s on 16 vCPUs (AMD EPYC).", "r²SCAN+rVV10 single point (53 atoms, 80 k-points): 29 s on 16 vCPUs (AMD EPYC).", "Together these used 12 vCPU-minutes."]}}